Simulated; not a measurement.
{"formula": "YCdInCl6", "space_group": "P-31c", "property": "refractive index and optical absorption", "method": {"name": "r²SCAN+rVV10 by independent particles, moved to HSE06's gap, without excitons, local fields, phonons or spin–orbit coupling", "program": "dft", "known_error": "In our tests on 54 crystals with direct gaps over 1.2 eV, it missed the refractive index measured below the gap by 3% on average, while Abbe numbers were about a quarter too high, and absorption near the edge was often only half the measured."}, "notes": ["The onsets share the error of HSE06's gap. In our tests on 31 oxides and halides of Zn, Cd, Ga, In, Ge, Sn or Sb, HSE06's gap was nearly always narrower than the measured one, by 0.55 eV on average.", "The remaining notes are on the crystal's structure and ground state.", "The gap of a halide in r²SCAN+rVV10 is typically 25 to 35% too narrow, by our tests."], "values": {"refractive_index_at_long_wavelengths": 1.84, "electronic_permittivity": 3.4, "refractive_index_at_589_nm": 1.9, "birefringence_at_long_wavelengths": 0.004, "birefringence_at_589_nm": 0.003, "abbe_number": 22, "onset_of_direct_absorption_at_1_per_μm_eV": 3.98, "onset_above_band_gap_eV": 0.21, "onset_of_direct_absorption_at_10_per_μm_eV": 4.68, "direct_absorption_at_589_nm_per_μm": 0, "efficiency_of_an_ideal_solar_cell_0.5_μm_thick_by_direct_absorption_percent": 0.2}, "structure": {"cell": {"a": 6.863, "c": 13.23}, "sites": [["Y", "2c", "1/3", "2/3", 0.25], ["Cd", "2d", "2/3", "1/3", 0.25], ["In", "2b", 0, 0, 0], ["Cl", "12i", -0.0012, 0.3739, 0.1354]], "relaxed_in": "r²SCAN+rVV10", "starting_structure": "a calculated one from the Alexandria database"}, "ground_state": {"method": "r²SCAN+rVV10", "program": "dft", "energy_above_hull_meV_per_atom": 37, "magnetic_order": "none"}, "notes_on_the_results": {"notes": ["Every transition is moved up by 0.65 eV, which makes the least direct gap 3.77 eV, as in HSE06. That is also its band gap.", "The transition across r²SCAN+rVV10's least direct gap, at Γ, is weak: its Kane energy 2|p|²/m is 0.65 eV, as a mean over polarisations (0.00 across c and 2.0 along c). The first transition at that point whose mean Kane energy is 1 eV or more lies 0.88 eV higher.", "Some polarisation reaches 1 per μm at 3.79 eV, and at 4.16 eV all of them do, a spread of 0.37 eV. By axis, it is first reached at 4.16 eV across c and 3.79 eV along c.", "Up to 11 eV, the mean ε₂, smoothed by 0.1 eV, has 5 peaks, of which the lowest in energy and the most prominent are 3.5 at 4.9 eV, 3.2 at 6.0 eV, 3.8 at 7.5 eV and 4.1 at 9.5 eV."]}, "run_times": {"this_property": ["HSE06 single point with band energies (18 atoms, 12 k-points, bands at 4 k-points): 39 s on 16 vCPUs (Intel Xeon).", "r²SCAN+rVV10 single point with independent-particle optics (18 atoms, 48 k-points, 191 bands, k·p interpolation between the k-points): 1.9 min on 4 vCPUs (Intel Xeon).", "r²SCAN+rVV10 single point with independent-particle optics (18 atoms, 48 k-points, 1 k-point for the optics, 50 empty bands): 63 s on 4 vCPUs (Intel Xeon).", "Together these used 22 vCPU-minutes."]}}